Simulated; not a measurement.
{"formula": "La2Cu3Si5", "space_group": "Ibam", "property": "electric field gradients and quadrupole couplings", "method": {"name": "r²SCAN", "program": "dft", "known_error": "In our tests on 74 crystals, 83 quadrupole couplings of various elements lay typically 10% from the measured ones, and within 25% four times in five, though small ones can be far off."}, "notes": ["The gradients are for atoms at rest. Vzz is the tensor's principal value of largest size. A coupling is the size of eQVzz/h, for the isotope's tabulated quadrupole moment Q (Stone, IAEA, INDC(NDS)-0833, 2021). A site's number counts its element's sites in the structure's order."], "caution": "Some of these results are doubtful; see the notes after them.", "structure": {"cell": {"a": 9.805, "b": 11.865, "c": 5.942}, "sites": [["La", "8j", 0.2443, 0.3759, 0], ["Cu", "4a", 0, 0, 0.25], ["Cu", "8j", 0.1202, 0.6311, 0], ["Si", "4b", 0.5, 0, 0.25], ["Si", "8g", 0, 0.2419, 0.25], ["Si", "8j", 0.1351, 0.1179, 0]], "relaxed_in": "r²SCAN", "starting_structure": "a calculated one from the Alexandria database"}, "values": {"sites": {"La": {"Vzz_1e21_V_per_m2": 4.14, "asymmetry": 0.4, "isotope": "139La", "quadrupole_coupling_size_MHz": 20.6, "highest_NQR_line_MHz": 4.34}, "Cu1": {"Vzz_1e21_V_per_m2": -2.59, "asymmetry": 0.53, "Vzz_axis": "along a", "isotope": "63Cu", "quadrupole_coupling_size_MHz": 13.8, "highest_NQR_line_MHz": 7.22}, "Cu2": {"Vzz_1e21_V_per_m2": -0.6, "asymmetry": 0.65, "Vzz_axis": "at 71° to its shortest bond (to Si)", "isotope": "63Cu", "quadrupole_coupling_size_MHz": 3.22, "highest_NQR_line_MHz": 1.72}, "Si1": {"Vzz_1e21_V_per_m2": -5.13, "asymmetry": 0.01}, "Si2": {"Vzz_1e21_V_per_m2": -3.86, "asymmetry": 0.18}, "Si3": {"Vzz_1e21_V_per_m2": -1.72, "asymmetry": 0.14}}}, "ground_state": {"method": "r²SCAN", "program": "dft", "energy_above_hull_meV_per_atom": 72, "magnetic_order": "none"}, "notes_on_the_results": {"notes": ["At Cu2, a coarser mesh of k-points changes the gradient by 8%.", "By Löwdin's projections, Cu1's d orbitals hold 9.68 electrons, and dxy + dx²−y² − (dxz + dyz)/2 − dz² is +0.02, with z along the axis of Vzz; Cu2's d orbitals hold 9.65 electrons, and dxy + dx²−y² − (dxz + dyz)/2 − dz² is −0.01, with z along the axis of Vzz. These counts move charge from anions to cations, so they compare only between sites with like neighbours, and to about 0.03 electron. A positive imbalance makes Vzz more positive, but uneven p orbitals, which aren't counted, often outweigh it.", "At La, Si1, Si2 and Si3, a coarser mesh of k-points may change the gradient by up to a quarter, or by 0.04 × 10²¹ V/m² where it is small."]}, "run_times": {"this_property": ["r²SCAN single point with electric field gradients, 2 runs (20 atoms): 31 s (288 k-points) and 34 s (576 k-points) on 16 vCPUs.", "r²SCAN single point (20 atoms, 288 k-points): 22 s on 16 vCPUs (AMD EPYC).", "Together these used 23 vCPU-minutes."]}}